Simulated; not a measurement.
{"series": "Pt through monolayer 1H-MoS₂ with two S vacancies, one in each face and as close as they can be, under biaxial tension", "what_changes": "the strain", "about": "These values are gathered from the members' own records, and the series may have further members that aren't given here. A pair of members is compared in the methods that have both. The methods disagree on it if two put it in opposite orders, each by more than any stated margin, and it's otherwise too close to tell if one is within that margin. Signs are counted likewise. A percentage is null where the mean size is within the margin. Agreement between methods doesn't show that they're right.", "quantities": [{"quantity": "the barrier for one neutral atom to pass through, from where it lands on the upper face (0 where it falls into the opening; a low one can hide a deep trap, as it leaves out the energy to get away), in eV", "methods_and_checks": ["Plane-wave PAW DFT in our DFT code, on a neutral, free-standing sheet. r²SCAN+rVV10 (in TaS₂ and NbS₂, rev-vdW-DF2) relaxed the minima and paths, which the learned potential PET-MAD-S 1.6 proposed, and the other functionals are single points at its structures. The barriers are unchecked, as we found no measured one for a metal's passage through a known opening. Against related measurements, mostly on supported sheets or bulk crystals, r²SCAN+rVV10 missed two of our marks. Taking a top under the free atom's energy plus 0.3 eV as passable, it gave 4 of 5 reported outcomes (3 of them inferred with DFT's help), but not the only one that was blocked, Au at bilayer silica. For K on graphene it gave a binding 46% (0.46 eV) stronger, and a height just over 7% lower, than those on graphite, against marks of 25% and 7%. It met our marks on 6 bond lengths in graphene's holes (1.2% off on average; 4 are EXAFS fits of N-doped carbon powders) and on adatoms' sites and magnetism (5 of 6 right, but not Co's site). The search can miss a lower path or minimum. A second one, with other random starts and twice the effort, moved 5 of 58 random cases' barriers by over 0.1 eV: one down by 0.4 eV (53%), and four up by 8 to 14%. Another learned potential led DFT to a barrier over 0.1 eV lower in 2 of 27 (by 4 to 5%), and to such a deeper minimum in 1 of 28 (by 7% of its binding). Cells about twice as large moved 10 barriers by 0.05 eV on average (1.5% of their mean, but 45% of the smallest), and their binding energies by up to 7%, though the cases that depend most on the k-mesh weren't among them. In 4 cases VASP, on the same structures, differed by up to 0.02 eV in the barrier (at most 8%) and up to 0.13 eV in the binding energy (29% of that one)."], "members": [{"member": "0%", "r²SCAN+rVV10": 2.71, "HSE06+rVV10": 2.66, "rev-vdW-DF2": 2.74, "RPBE": 3.07}, {"member": "2%", "note": "In r²SCAN+rVV10 the opening holds the atom 2.5 eV more tightly than the perfect sheet does, so getting away costs more than passing. The top is a crossing of two electronic states, and not a smooth saddle. Other functionals would put that crossing elsewhere, so their single points there are probably too low.", "r²SCAN+rVV10": 1.37, "HSE06+rVV10": 1.19, "rev-vdW-DF2": 1.48, "RPBE": 1.81}, {"member": "4%", "note": "In r²SCAN+rVV10 the opening holds the atom 2.6 eV more tightly than the perfect sheet does, so getting away costs more than passing. The finer k-mesh moved r²SCAN+rVV10's barrier from 0.27 to 0.34 eV, so it probably depends on the cell's size too.", "r²SCAN+rVV10": 0.34, "HSE06+rVV10": 0.02, "rev-vdW-DF2": 0.64, "RPBE": 0.73}, {"member": "6%", "note": "In r²SCAN+rVV10 the opening holds the atom 3.7 eV more tightly than the perfect sheet does, so getting away costs more than passing.", "r²SCAN+rVV10": 0.0, "HSE06+rVV10": 0.0, "rev-vdW-DF2": 0.0, "RPBE": 0.0}], "agreement": {"margin": 0.1, "all methods": {"on_each_member's_sign": {"agree": 2, "disagree": 0, "too_close_to_tell": 2}, "on_each_pair's_order": {"agree": 5, "disagree": 0, "too_close_to_tell": 1}}, "HSE06+rVV10 against r²SCAN+rVV10": {"on_each_member's_sign": {"agree": 2, "disagree": 0, "too_close_to_tell": 2}, "on_each_pair's_order": {"agree": 5, "disagree": 0, "too_close_to_tell": 1}, "mean_difference": -0.138, "mean_absolute_difference_as_percent_of_the_mean_size": 12.4, "mean_absolute_difference_in_changes_between_members_as_percent_of_their_mean_size": 11.9}, "rev-vdW-DF2 against r²SCAN+rVV10": {"on_each_member's_sign": {"agree": 3, "disagree": 0, "too_close_to_tell": 1}, "on_each_pair's_order": {"agree": 6, "disagree": 0}, "mean_difference": 0.11, "mean_absolute_difference_as_percent_of_the_mean_size": 10.0, "mean_absolute_difference_in_changes_between_members_as_percent_of_their_mean_size": 10.7}, "RPBE against r²SCAN+rVV10": {"on_each_member's_sign": {"agree": 3, "disagree": 0, "too_close_to_tell": 1}, "on_each_pair's_order": {"agree": 6, "disagree": 0}, "mean_difference": 0.297, "mean_absolute_difference_as_percent_of_the_mean_size": 26.9, "mean_absolute_difference_in_changes_between_members_as_percent_of_their_mean_size": 14.7}}}, {"quantity": "the atom's binding energy in the deepest minimum that was found at the opening with the sheet's atoms in their places, from the free atom (positive where it binds), in eV", "methods_and_checks": ["Plane-wave PAW DFT in our DFT code, on a neutral, free-standing sheet. r²SCAN+rVV10 (in TaS₂ and NbS₂, rev-vdW-DF2) relaxed the minima and paths, which the learned potential PET-MAD-S 1.6 proposed, and the other functionals are single points at its structures. The barriers are unchecked, as we found no measured one for a metal's passage through a known opening. Against related measurements, mostly on supported sheets or bulk crystals, r²SCAN+rVV10 missed two of our marks. Taking a top under the free atom's energy plus 0.3 eV as passable, it gave 4 of 5 reported outcomes (3 of them inferred with DFT's help), but not the only one that was blocked, Au at bilayer silica. For K on graphene it gave a binding 46% (0.46 eV) stronger, and a height just over 7% lower, than those on graphite, against marks of 25% and 7%. It met our marks on 6 bond lengths in graphene's holes (1.2% off on average; 4 are EXAFS fits of N-doped carbon powders) and on adatoms' sites and magnetism (5 of 6 right, but not Co's site). The search can miss a lower path or minimum. A second one, with other random starts and twice the effort, moved 5 of 58 random cases' barriers by over 0.1 eV: one down by 0.4 eV (53%), and four up by 8 to 14%. Another learned potential led DFT to a barrier over 0.1 eV lower in 2 of 27 (by 4 to 5%), and to such a deeper minimum in 1 of 28 (by 7% of its binding). Cells about twice as large moved 10 barriers by 0.05 eV on average (1.5% of their mean, but 45% of the smallest), and their binding energies by up to 7%, though the cases that depend most on the k-mesh weren't among them. In 4 cases VASP, on the same structures, differed by up to 0.02 eV in the barrier (at most 8%) and up to 0.13 eV in the binding energy (29% of that one)."], "members": [{"member": "0%", "r²SCAN+rVV10": 5.5, "HSE06+rVV10": 5.37, "rev-vdW-DF2": 5.42, "RPBE": 4.32}, {"member": "2%", "note": "The top is a crossing of two electronic states, and not a smooth saddle. Other functionals would put that crossing elsewhere, so their single points there are probably too low.", "r²SCAN+rVV10": 5.75, "HSE06+rVV10": 5.62, "rev-vdW-DF2": 5.64, "RPBE": 4.55}, {"member": "4%", "note": "The finer k-mesh moved r²SCAN+rVV10's barrier from 0.27 to 0.34 eV, so it probably depends on the cell's size too.", "r²SCAN+rVV10": 6.03, "HSE06+rVV10": 5.91, "rev-vdW-DF2": 5.89, "RPBE": 4.8}, {"member": "6%", "r²SCAN+rVV10": 7.27, "HSE06+rVV10": 7.41, "rev-vdW-DF2": 6.74, "RPBE": 5.29}], "agreement": {"margin": 0.1, "all methods": {"on_each_member's_sign": {"agree": 4, "disagree": 0}, "on_each_pair's_order": {"agree": 6, "disagree": 0}}, "HSE06+rVV10 against r²SCAN+rVV10": {"on_each_member's_sign": {"agree": 4, "disagree": 0}, "on_each_pair's_order": {"agree": 6, "disagree": 0}, "mean_difference": -0.06, "mean_absolute_difference_as_percent_of_the_mean_size": 2.1, "mean_absolute_difference_in_changes_between_members_as_percent_of_their_mean_size": 14.7}, "rev-vdW-DF2 against r²SCAN+rVV10": {"on_each_member's_sign": {"agree": 4, "disagree": 0}, "on_each_pair's_order": {"agree": 6, "disagree": 0}, "mean_difference": -0.215, "mean_absolute_difference_as_percent_of_the_mean_size": 3.5, "mean_absolute_difference_in_changes_between_members_as_percent_of_their_mean_size": 24.7}, "RPBE against r²SCAN+rVV10": {"on_each_member's_sign": {"agree": 4, "disagree": 0}, "on_each_pair's_order": {"agree": 6, "disagree": 0}, "mean_difference": -1.4, "mean_absolute_difference_as_percent_of_the_mean_size": 22.8, "mean_absolute_difference_in_changes_between_members_as_percent_of_their_mean_size": 43.5}}}]}